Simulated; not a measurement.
{"formula": "YbNi2B2C", "space_group": "I4/mmm", "property": "plasma frequency and Fermi velocity", "method": {"name": "r²SCAN", "program": "The DFT code and BoltzTraP2 26.3.1", "known_error": "In our tests on 28 metals, its plasma frequencies missed the measured ones by 13% in the median and were mostly too high, most of all in the magnets Fe and FeSn, at 1.7 and 2.6 times the measured."}, "notes": ["BoltzTraP2 interpolated the bands from 278 irreducible k-points. The sums over the Fermi surface are at 300 K, without spin–orbit coupling. The plasma frequency is Drude's, unscreened. All electrons are taken to have one mean free path λ, which isn't calculated. Correlations that make electrons heavier are left out.", "The remaining notes are on the crystal's structure and ground state.", "r²SCAN binds trivalent Yb too weakly, by about 0.6 eV for each Yb atom beyond its usual error, and divalent YbCl₂ by 0.4, in our tests against measurement. It also puts Yb's filled 4f levels too high, which narrows the gap of a compound of divalent Yb or closes it."], "caution": "The crystal's structure or ground state is in some doubt; see the notes after the results.", "structure": {"cell": {"a": 3.496, "c": 10.352}, "sites": [["Yb", "2a", 0, 0, 0], ["Ni", "4d", 0, 0.5, 0.25], ["B", "4e", 0, 0, 0.357], ["C", "2b", 0, 0, 0.5]], "relaxed_in": "r²SCAN", "starting_structure": "a calculated one from the Materials Project"}, "values": {"plasma_frequency_eV": 3.08, "rms_fermi_velocity_1e5_m_per_s": 3.01, "resistivity_times_mean_free_path_1e-16_ohm_m2": 17.0, "lowest_plasma_frequency_eV": 3.04, "highest_plasma_frequency_eV": 3.11, "resistivity_times_mean_free_path_along_best_axis_1e-16_ohm_m2": 16.7, "resistivity_times_mean_free_path_along_worst_axis_1e-16_ohm_m2": 17.2}, "ground_state": {"method": "r²SCAN", "program": "dft", "energy_above_hull_meV_per_atom": 0, "magnetic_order": "none"}, "notes_on_the_results": {"notes": ["The plasma frequency is 3.11 eV in the ab plane and 3.04 along c, with a root mean square of 3.08. On their own k-mesh, these sums have 0.42 states per eV and atom at the Fermi level.", "The resistivity times λ is 17.2 × 10⁻¹⁶ Ω m² in the ab plane and 16.7 along c, with a harmonic mean of 17.0.", "The remaining notes are on the crystal's structure and ground state.", "Two compounds that might be among its lowest competing phases, Yb₂Ni₁₅B₉ (space group Cmce, with 104 atoms in its primitive cell) and YbNi₄B (structure by analogy, space group Imma, with 36 atoms in its primitive cell), went uncalculated, so the energy above the hull may be too low.", "Spin–orbit coupling takes the ground state's density of states at the Fermi level from 0.45 to 0.76 per eV per atom. So large a change may come from a sharp peak, and is then unreliable."]}, "run_times": {"this_property": ["r²SCAN single point with band energies, 3 runs (6 atoms, 800 k-points): from 15 s (bands at 108 k-points) to 20 s (bands at 278 k-points) on 4 vCPUs (AMD EPYC), summing to 51 s.", "BoltzTraP2, band interpolation and Boltzmann transport, 2 runs (6 atoms, 11 bands): 11 s (278 irreducible k-points) and 12 s (108 irreducible k-points) on 4 vCPUs (Intel Xeon).", "Together these used 4.9 vCPU-minutes."]}}